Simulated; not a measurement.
{"formula": "YCu3O2(SeO3)2Cl", "space_group": "Pmmn", "property": "phonon spectrum", "method": {"name": "harmonic phonons by finite displacements in r²SCAN", "program": "The DFT code for the forces and phonopy 4.13 for the interpolation, with our own scripts for the force constants and sums", "known_error": "In our tests of r²SCAN on magnetic insulators, mostly with a U, the highest optical frequency at Γ, without any longitudinal shift, was typically 1% from the measured one and at worst 35% (17 crystals), and the entropy, which lacks the spins' part, up to 22% too low (4)."}, "notes": ["The force constants are from frozen waves at 8 distinct wavevectors, on a superlattice that is at least 12 Å across.", "The LO–TO splitting is from Born charges and ε∞ found by perturbation theory with PBEsol+U, on the crystal as relaxed in PBEsol+U, with a U of 7 eV on Cu, so the longitudinal modes and the highest frequency are less sure than the rest.", "The optical frequencies at Γ are without the shift of the longitudinal modes.", "The sums over the modes are given whether or not the crystal survives to each temperature, and leave out anharmonicity, thermal expansion and the spins' part.", "An instability between the calculated wavevectors could be missed, as could a weak one to a uniform strain.", "The Debye temperature is that of a Debye spectrum with the same mean frequency, and can lie far from the usual one, which rests on the sound waves.", "The dispersion's lines are in the reciprocal axes of the conventional cell, and run from Γ up to the wave that doubles the primitive cell. A point with * is interpolated, which is least sure for the lowest branches, and can make a real mode imaginary. At ζ = 0 the longitudinal modes have their shift for that direction.", "Wavevectors q are in the reciprocal axes of the conventional cell.", "The remaining notes are on the crystal's structure and ground state.", "r²SCAN can choose the wrong magnetic order, or give one to a crystal that really has none."], "caution": "The crystal's structure or ground state is in some doubt; see the notes after the results.", "structure": {"origin_choice": 2, "cell": {"a": 6.291, "b": 9.458, "c": 6.99}, "sites": [["Y", "2a", 0.25, 0.25, 0.2646], ["Cu", "2a", 0.25, 0.25, 0.795], ["Cu", "4c", 0, 0, 0], ["Se", "4e", 0.25, 0.5601, 0.591], ["Cl", "2b", 0.25, 0.75, 0.1437], ["O", "4e", 0.25, 0.1114, 0.9955], ["O", "4e", 0.25, 0.1199, 0.5753], ["O", "8g", 0.0384, 0.5877, 0.7396]], "relaxed_in": "r²SCAN", "starting_structure": "a calculated one from the Materials Project"}, "values": {"has_imaginary_modes": false, "highest_frequency_cm-1": 825, "optical_frequencies_at_gamma_cm-1": [27, 42, 43, 50, 66, 70, 80, 83, 88, 93, 105, 107, 112, 113, 115, 120, 125, 128, 133, 138, 143, 146, 156, 159, 161, 167, 174, 176, 182, 190, 192, 192, 193, 194, 208, 210, 213, 218, 238, 249, 266, 281, 291, 293, 297, 302, 312, 312, 325, 333, 343, 363, 378, 388, 393, 406, 412, 424, 426, 456, 457, 462, 501, 503, 512, 519, 527, 539, 540, 542, 548, 578, 578, 590, 614, 684, 688, 704, 705, 718, 719, 748, 780, 792, 795, 817, 821], "highest_longitudinal_frequency_at_gamma_cm-1": 825, "frequencies_at_zone_boundary_cm-1": {"q = (0, 0, 1/2)": [26, 41, 45, 47, 51, 53, 59, 75, 75, 76, 78, 78, 91, 111, 112, 113, 118, 119, 125, 127, 130, 140, 140, 146, 155, 156, 156, 166, 168, 170, 170, 182, 187, 193, 194, 202, 203, 205, 209, 221, 224, 231, 249, 260, 269, 270, 272, 279, 301, 325, 333, 340, 340, 350, 370, 391, 392, 395, 404, 405, 411, 411, 422, 459, 483, 498, 512, 528, 529, 532, 533, 547, 551, 564, 576, 579, 591, 615, 680, 694, 710, 710, 713, 714, 751, 783, 792, 795, 819, 823], "q = (0, 1/2, 0)": [29, 29, 43, 43, 46, 46, 66, 66, 84, 84, 91, 91, 97, 97, 110, 110, 111, 111, 127, 127, 136, 136, 137, 137, 144, 144, 162, 162, 175, 175, 175, 175, 176, 176, 198, 198, 206, 206, 216, 216, 230, 230, 258, 258, 288, 288, 298, 298, 317, 317, 319, 319, 329, 329, 376, 376, 385, 385, 420, 420, 421, 421, 445, 445, 489, 489, 514, 514, 519, 519, 534, 534, 557, 557, 585, 585, 598, 598, 704, 704, 713, 713, 719, 719, 760, 760, 805, 805, 813, 813], "q = (0, 1/2, 1/2)": [34, 34, 48, 48, 66, 66, 69, 69, 76, 76, 87, 87, 93, 93, 113, 113, 122, 122, 128, 128, 129, 129, 143, 143, 159, 159, 162, 162, 171, 171, 178, 178, 183, 183, 187, 187, 206, 206, 218, 218, 224, 224, 256, 256, 265, 265, 297, 297, 307, 307, 323, 323, 346, 346, 382, 382, 394, 394, 408, 408, 413, 413, 432, 432, 504, 504, 511, 511, 519, 519, 550, 550, 553, 553, 586, 586, 598, 598, 706, 706, 710, 710, 714, 714, 752, 752, 809, 809, 811, 811], "q = (1/2, 1/2, 1/2)": [46, 46, 47, 47, 74, 74, 81, 81, 86, 86, 96, 96, 110, 110, 114, 114, 118, 118, 129, 129, 133, 133, 139, 139, 143, 143, 153, 153, 167, 167, 178, 178, 182, 182, 185, 185, 196, 196, 224, 224, 232, 232, 248, 248, 270, 270, 295, 295, 313, 313, 323, 323, 329, 329, 378, 378, 405, 405, 408, 408, 420, 420, 433, 433, 496, 496, 512, 512, 531, 531, 539, 539, 562, 562, 576, 576, 593, 593, 689, 689, 712, 712, 733, 733, 768, 768, 801, 801, 812, 812], "q = (1/2, 1/2, 0)": [50, 50, 51, 51, 72, 72, 76, 76, 83, 83, 101, 101, 109, 109, 110, 110, 114, 114, 124, 124, 136, 136, 143, 143, 146, 146, 160, 160, 165, 165, 168, 168, 178, 178, 181, 181, 194, 194, 238, 238, 241, 241, 248, 248, 279, 279, 289, 289, 297, 297, 325, 325, 336, 336, 371, 371, 390, 390, 416, 416, 440, 440, 442, 442, 479, 479, 511, 511, 531, 531, 534, 534, 562, 562, 576, 576, 593, 593, 692, 692, 713, 713, 735, 735, 772, 772, 800, 800, 813, 813], "q = (1/2, 0, 1/2)": [53, 53, 55, 55, 62, 62, 71, 71, 87, 87, 96, 96, 107, 107, 107, 107, 118, 118, 119, 119, 127, 127, 137, 137, 149, 149, 168, 168, 170, 170, 174, 174, 183, 183, 195, 195, 199, 199, 212, 212, 236, 236, 255, 255, 259, 259, 288, 288, 319, 319, 327, 327, 336, 336, 374, 374, 406, 406, 406, 406, 422, 422, 431, 431, 497, 497, 509, 509, 532, 532, 538, 538, 561, 561, 575, 575, 597, 597, 685, 685, 708, 708, 732, 732, 771, 771, 796, 796, 817, 817], "q = (1/2, 0, 0)": [56, 56, 67, 67, 70, 70, 70, 70, 80, 80, 85, 85, 109, 109, 112, 112, 115, 115, 125, 125, 131, 131, 136, 136, 144, 144, 159, 159, 161, 161, 169, 169, 185, 185, 187, 187, 207, 207, 223, 223, 248, 248, 252, 252, 272, 272, 280, 280, 311, 311, 323, 323, 341, 341, 367, 367, 392, 392, 414, 414, 437, 437, 443, 443, 482, 482, 508, 508, 527, 527, 539, 539, 561, 561, 574, 574, 598, 598, 687, 687, 708, 708, 737, 737, 776, 776, 796, 796, 817, 817]}, "dispersion_cm-1": {"(ζ, 0, 0)": {"ζ = 0": [0, 0, 0, 42, 43, 50, 60, 66, 74, 80, 83, 88, 93, 105, 107, 112, 113, 115, 125, 125, 128, 133, 138, 143, 146, 156, 159, 161, 167, 174, 176, 182, 190, 192, 192, 193, 194, 210, 211, 218, 238, 249, 249, 266, 281, 291, 293, 297, 306, 312, 313, 325, 333, 343, 363, 378, 388, 393, 406, 412, 424, 426, 455, 457, 462, 501, 503, 512, 519, 527, 539, 540, 542, 548, 578, 579, 614, 622, 684, 688, 705, 718, 719, 748, 765, 780, 792, 795, 817, 821], "ζ = 1/4*": [33, 38, 52, 56, 63, 64, 67, 72, 76, 78, 79, 89, 98, 103, 108, 112, 113, 117, 120, 125, 131, 132, 132, 142, 146, 154, 156, 160, 163, 173, 174, 176, 186, 187, 190, 197, 204, 206, 208, 226, 236, 242, 261, 263, 273, 279, 286, 293, 305, 312, 323, 323, 336, 343, 362, 375, 390, 393, 407, 422, 422, 432, 451, 452, 467, 497, 502, 515, 520, 533, 537, 543, 546, 549, 576, 577, 607, 613, 685, 688, 704, 716, 725, 745, 769, 779, 794, 796, 817, 820], "ζ = 1/2": [56, 56, 67, 67, 70, 70, 70, 70, 80, 80, 85, 85, 109, 109, 112, 112, 115, 115, 125, 125, 131, 131, 136, 136, 144, 144, 159, 159, 161, 161, 169, 169, 185, 185, 187, 187, 207, 207, 223, 223, 248, 248, 252, 252, 272, 272, 280, 280, 311, 311, 323, 323, 341, 341, 367, 367, 392, 392, 414, 414, 437, 437, 443, 443, 482, 482, 508, 508, 527, 527, 539, 539, 561, 561, 574, 574, 598, 598, 687, 687, 708, 708, 737, 737, 776, 776, 796, 796, 817, 817]}, "(0, ζ, 0)": {"ζ = 0": [0, 0, 0, 27, 42, 43, 66, 70, 73, 80, 88, 89, 93, 105, 107, 112, 113, 115, 120, 127, 128, 133, 138, 143, 146, 159, 161, 166, 167, 174, 176, 182, 190, 192, 193, 194, 203, 208, 210, 213, 218, 238, 258, 266, 287, 291, 293, 297, 302, 312, 316, 325, 333, 343, 363, 378, 388, 393, 406, 412, 425, 426, 455, 461, 462, 501, 503, 512, 519, 527, 539, 542, 548, 561, 578, 579, 590, 614, 688, 704, 705, 718, 719, 740, 748, 780, 792, 796, 817, 821], "ζ = 1/4*": [20, 23, 31, 36, 46, 49, 62, 66, 82, 83, 85, 86, 94, 102, 108, 112, 112, 116, 122, 123, 132, 135, 140, 151, 151, 151, 153, 158, 169, 173, 176, 176, 182, 190, 193, 199, 204, 211, 211, 215, 227, 229, 258, 269, 275, 295, 297, 301, 307, 314, 314, 323, 334, 335, 367, 380, 385, 390, 411, 415, 424, 426, 447, 452, 476, 498, 506, 514, 519, 525, 536, 539, 548, 563, 581, 584, 589, 610, 695, 704, 705, 718, 719, 731, 751, 772, 799, 801, 815, 819], "ζ = 1/2": [29, 29, 43, 43, 46, 46, 66, 66, 84, 84, 91, 91, 97, 97, 110, 110, 111, 111, 127, 127, 136, 136, 137, 137, 144, 144, 162, 162, 175, 175, 175, 175, 176, 176, 198, 198, 206, 206, 216, 216, 230, 230, 258, 258, 288, 288, 298, 298, 317, 317, 319, 319, 329, 329, 376, 376, 385, 385, 420, 420, 421, 421, 445, 445, 489, 489, 514, 514, 519, 519, 534, 534, 557, 557, 585, 585, 598, 598, 704, 704, 713, 713, 719, 719, 760, 760, 805, 805, 813, 813]}, "(0, 0, ζ)": {"ζ = 0": [0, 0, 0, 27, 42, 43, 50, 66, 70, 80, 83, 88, 93, 105, 107, 112, 115, 120, 121, 125, 133, 134, 138, 143, 146, 156, 161, 164, 167, 176, 176, 182, 190, 192, 192, 193, 194, 208, 213, 217, 218, 238, 249, 273, 281, 291, 293, 302, 305, 312, 313, 325, 333, 345, 363, 378, 388, 393, 406, 412, 424, 426, 456, 457, 462, 501, 512, 519, 527, 531, 540, 542, 548, 560, 578, 579, 590, 614, 684, 688, 704, 705, 718, 719, 748, 792, 792, 795, 817, 825], "ζ = 1/4*": [27, 29, 34, 45, 46, 51, 60, 61, 68, 69, 79, 91, 92, 105, 109, 118, 119, 121, 124, 127, 128, 133, 141, 142, 147, 156, 159, 161, 173, 179, 180, 180, 186, 190, 193, 194, 197, 207, 213, 217, 219, 235, 255, 269, 273, 279, 280, 286, 303, 319, 330, 333, 341, 343, 365, 382, 395, 396, 399, 407, 419, 421, 437, 458, 476, 498, 512, 524, 527, 531, 537, 545, 550, 562, 577, 579, 591, 615, 681, 692, 706, 707, 716, 717, 749, 788, 791, 795, 818, 824], "ζ = 1/2": [26, 41, 45, 47, 51, 53, 59, 75, 75, 76, 78, 78, 91, 111, 112, 113, 118, 119, 125, 127, 130, 140, 140, 146, 155, 156, 156, 166, 168, 170, 170, 182, 187, 193, 194, 202, 203, 205, 209, 221, 224, 231, 249, 260, 269, 270, 272, 279, 301, 325, 333, 340, 340, 350, 370, 391, 392, 395, 404, 405, 411, 411, 422, 459, 483, 498, 512, 528, 529, 532, 533, 547, 551, 564, 576, 579, 591, 615, 680, 694, 710, 710, 713, 714, 751, 783, 792, 795, 819, 823]}}, "density_of_states": {"bin_width_cm-1": 50, "percent_of_modes": [3, 11, 14, 13, 7, 6, 6, 4, 7, 2, 8, 5, 1, 2, 5, 3, 3]}, "mean_frequency_cm-1": 332, "mean_frequency_by_element_cm-1": {"Y": 166, "Cu": 200, "Se": 262, "Cl": 89, "O": 451}, "debye_temperature_of_the_mean_frequency_K": 637, "widest_gap_cm-1": 58, "branch_groups": [{"branches": 54, "range_cm-1": [0, 350], "kinetic_energy_percent": {"Cu": 30, "O": 30, "Se": 18, "Cl": 11, "Y": 11}}, {"branches": 24, "range_cm-1": [362, 622], "kinetic_energy_percent": {"O": 90}}, {"branches": 12, "range_cm-1": [680, 825], "kinetic_energy_percent": {"O": 87, "Se": 13}}], "zero_point_energy_meV_per_atom": 61.8, "vibrational_free_energy_meV_per_atom": {"50 K": 61, "100 K": 59, "200 K": 46, "298 K": 26, "600 K": -73, "1000 K": -260}, "vibrational_entropy_J_per_K_mol_atoms": {"50 K": 2.5, "100 K": 7.4, "200 K": 16.3, "298 K": 23.4, "600 K": 38.6, "1000 K": 50.7}, "isochoric_heat_capacity_J_per_K_mol_atoms": {"50 K": 4.6, "100 K": 9.8, "200 K": 16.1, "298 K": 19.5, "600 K": 23.2, "1000 K": 24.3}, "isochoric_specific_heat_at_298_K_J_per_g_K": 0.487, "mean_on_site_force_constant_N_per_m": {"Y": 172, "Cu": 212, "Se": 532, "Cl": 20, "O": 235}, "rms_displacement_along_one_axis_at_298_K_Å": {"Y": 0.077, "Cu": 0.104, "Se": 0.082, "Cl": 0.211, "O": 0.104}, "rms_displacement_along_one_axis_at_0_K_Å": {"Y": 0.037, "Cu": 0.045, "Se": 0.038, "Cl": 0.081, "O": 0.06}, "rms_displacement_by_axis_at_298_K_Å": {"Y": {"a": 0.077, "b": 0.076, "c": 0.078}, "Cu": {"a": 0.114, "b": 0.109, "c": 0.088}, "Se": {"a": 0.085, "b": 0.081, "c": 0.079}, "Cl": {"a": 0.268, "b": 0.21, "c": 0.135}, "O": {"a": 0.111, "b": 0.106, "c": 0.095}}}, "ground_state": {"method": "r²SCAN", "program": "dft", "energy_above_hull_meV_per_atom": 0, "magnetic_order": "ferromagnetic", "kind_of_order_is_decided_in_this_method": false}, "notes_on_the_results": {"notes": ["The zone's boundary is listed only where a wave doubles the cell. The softest mode there has 77% of its kinetic energy on Cl and 20% on Cu, and moves the atoms mostly along a. Cl moves furthest.", "The forces are those of its calculated ferromagnetic order at 0 K.", "The remaining notes are on the crystal's structure and ground state.", "The magnetic order is undecided, since the lowest states are too close to rank with confidence.", "The gap depends on the order: in r²SCAN and on the same k-points, another state, with opposed spins and no net moment, has a gap that is 0.11 eV wider.", "Without a U, the gap in r²SCAN of a compound with moments on an open d shell can be several times too narrow."]}, "run_times": {"this_property": ["r²SCAN single point, 122 runs (spin-polarised): from 24 s (30 atoms, 64 k-points) to 2.5 min (60 atoms, 32 k-points) on 16 vCPUs (AMD EPYC), summing to 3.2 h.", "PBEsol+U single point, 2 runs (30 atoms, 24 k-points, spin-polarised): 28 to 37 s each on 4 vCPUs (AMD EPYC).", "PBEsol+U search for the lowest filling of the orbitals (30 atoms, 8 k-points, spin-polarised, light settings): 71 s on 4 vCPUs (AMD EPYC).", "PBEsol+U relaxation, 2 runs (30 atoms, spin-polarised): 22 s (24 k-points, 6 steps) and 24 s (96 k-points, 2 steps) on 16 vCPUs (AMD EPYC).", "PBEsol+U single point with band energies, 3 runs (30 atoms, 96 k-points, spin-polarised): from 23 s (bands at 14 k-points) to 38 s (bands at 54 k-points) on 16 vCPUs (AMD EPYC), summing to 91 s.", "PBEsol+U DFPT permittivity and Born charges with their ground state (30 atoms, 36 k-points, further k-points of its own for the field's response, spin-polarised): 95 s on 16 vCPUs (AMD EPYC).", "phonopy, phonon spectrum and thermal properties from given force constants (30 atoms): 6 s on 4 vCPUs (AMD EPYC).", "phonopy, phonon density of states from given force constants (30 atoms): 3 s on 4 vCPUs (AMD EPYC).", "phonopy, phonon dispersion from given force constants (30 atoms): 2 s on 4 vCPUs (AMD EPYC).", "Together these used 52 vCPU-hours."]}}